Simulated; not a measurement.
{"title": "HCl replacing H on (*C)₃SiH, on 4H-SiC(0001), with one H on each top Si atom", "sort": "exchange of an end group", "process": "chemical etching, by neutral molecules or atoms in a vacuum, with no ions, light or solvent", "equation": "(*C)₃SiH + HCl(g) → (*C)₃SiCl + H₂(g)", "notation": "A star marks an atom that is bound to the rest of the solid, a dot a dangling bond, and (g) one molecule or atom in the gas.", "surface": "4H-SiC(0001), with one H on each top Si atom.", "molecules": ["HCl, hydrogen chloride"], "series": [{"series": "A molecule breaks one of a surface atom's bonds (the proton's relay: none; the surface: 4H-SiC(0001), with one H on each top Si atom; the site: 1; the bond: to H; the atom's end groups: H; the atom's bonds to the solid: 3)", "what_changes": "the etchant", "here": "HCl"}, {"series": "A molecule breaks one of a surface atom's bonds (the etchant: HCl; the proton's relay: none; the atom's end groups: H; the atom's bonds to the solid: 3; the kind of bond: an end group's)", "what_changes": "the surface and its site", "here": "4H-SiC(0001), with one H on each top Si atom; site 1; (*C)₃SiH; bond to H"}], "method": {"slab": "The slab was cut from the bulk crystal, with 4 bilayers and an H-capped back. The lowest bilayer and its H are held. For this record DFT relaxed all but the 36 held atoms of the slab's 120 (Si₄₈C₄₈H₂₄), in a periodic cell of 10.65 by 10.65 Å at 120° (0.98 nm²) that is 27.5 Å high. The cell's sides and the held atoms' places were set beforehand, with our DFT code, another plane-wave PAW code.", "dft": "Plane-wave PAW DFT in VASP 6.6.1, with a cutoff of 500 eV, the Γ point alone, Gaussian smearing of 0.01 eV and a dipole correction. Each gas is one molecule in a box, at the same cutoff. The PAW datasets are VASP's C_GW_new, Cl_h, H_GW and Si, whose projectors are applied in real space on slabs. Structures were converged on r²SCAN+rVV10's own forces, to 0.03 eV/Å unless a doubt says otherwise, by our optimiser, in which a learned potential only chooses the next point. Each energy is then a single point from a fresh start, with its total moment held at a whole number. Where a closed shell on a slab had orbitals that polarise easily, or a narrow gap, a start with opposed moments was tried too, and a triplet if that won, if the gap was narrow or, in r²SCAN+rVV10, if one atom had filled and empty levels close together. A molecule with a small gap was tried at other total moments. Other methods began from r²SCAN+rVV10's moments, and on a slab kept an open shell's total. The lowest state is given, and that search can miss a lower one. The values in HSE06-D3(BJ), rev-vdW-DF2 and RPBE are such single points on r²SCAN+rVV10's structures, and not those methods' own minima or saddles. RPBE has no dispersion term, so can put a state that dispersion binds, as it does a large adsorbed molecule, far too high. Short launches in RPBE start each run, seed its spins, and print the charges of r²SCAN+rVV10's orbitals, which they then hold still. Their energies and forces, of which VASP can warn, aren't used. HSE06's exact exchange is on VASP's coarser grid (PRECFOCK = Fast), which by an estimate puts about 1% of such cases off by 0.02 to 0.05 eV, or over 10% of a small value.", "search": "Paths were searched with the potential PET-MAD (PET-MAD-S 1.6, learned from r²SCAN without spin), with D3(BJ) added. From 1 choice of reacting atoms it relaxed 111 poses with the bonds half made, tried to climb from 16 of them to saddles, and drove the bonds from 10 other starts, and found 26 paths, repeats included. 3 of the lowest paths were then tried in DFT. The record gives one that runs downhill from the gas if there is one, and otherwise the lowest, preferring those without side reactions. Each saddle has a negative curvature in DFT, and was followed down on both sides. A lower path, or another reaction altogether, may exist. Any barrier between the gas and the path's start wasn't searched for in DFT. Beside those counts, a second search from 34 new starts, with another learned potential, offered DFT one further path. The lowest product was also sought by a second search, from new starts.", "clusters": "A value “on a cluster” is the slab's in HSE06-D3(BJ), plus the named method's less HSE06-D3(BJ)'s on C3H11ClSi, which is cut from each structure around the reacting atoms, with H on its 9 cut bonds. A gas is its own cluster. Those runs are PySCF's, all-electron and scalar-relativistic (X2C), with density fitting and no counterpoise correction. The functionals are in x2c-TZVPPall with added diffuse functions, and the VV10 and rVV10 terms are evaluated on densities that were converged without them. CCSD(T) is on restricted Hartree–Fock orbitals in x2c-TZVPPall, with a frozen core, and without the empty natural orbitals that MP2 and HSE06 hardly fill. MP2 adds those orbitals and the step to x2c-QZVPPall with diffuse functions, without extrapolating. Whatever the cluster leaves out, such as most of a molecule's binding by dispersion, stays the hybrid's. As a test of the cut, the change from r²SCAN+rVV10 to HSE06-D3(BJ) in the barrier differs by 0.06 eV between cluster and slab, or 4% of that value. In six steps of deposition, ωB97M-V's values on a cluster lay a mean 0.07 eV (6%) from its values on the whole slab in our DFT code, mostly binding more, and 0.19 eV (25%) for one adsorption.", "zero_point_terms": "They are harmonic, from the vibrations of 7 atoms at and around the reacting bonds, with all the others held. DFT's are from central differences of 0.03 Å, which soften the turning of an X–H, so that a free H₂'s or HF's reads up to about 200i cm⁻¹. "}, "known_errors": ["Where 17 saddles from the same search were set against experiments, mostly for small molecules on silicon and metals, r²SCAN+rVV10's energy from the gas was off by 0.38 eV on average (70% of their mean size), and too low in 16. Against seven measured activation energies of eliminations from silanes, halodisilanes and germanes in the gas, r²SCAN+rVV10 with zero-point terms was off by 0.18 eV on average (8%), and missed our mark on the changes between like reactions (0.28 eV off, or about 100% of their mean size). On those molecules ωB97M-V (7%) and CCSD(T) (5%) met our marks. The highest step of one atom's removal didn't predict the measured activation energies of eight whole etches of Si and SiO₂, and missed our mark. Three of those, all by halogens or their atoms, had a stage for which no path to a stable product was found, and the other five were off by 0.8 eV on average (about 80%). These checks, and any counts of repeated searches, are from calculations in our DFT code, another code. The quickest 26 of 28 steps that were searched afresh in both codes had the same sort of outcome, though in one a search found only a part of the path. Their r²SCAN+rVV10 barriers and other energies differed by a mean 0.018 eV (under 2%), and by at most 0.05 eV but for two reaction energies (0.13 and 0.28 eV), whose searches probably found different products. The other 2 weren't compared.", "In a random 44 steps with a whole barrier, a harder search from another seed moved that by a mean 0.04 eV (3%), and lowered no highest saddle by over 0.05 eV, but in two it found only a barrier 0.3 or 0.5 eV (5 or 48%) higher. Of eight with a partial or stray path, it lowered one by 1.05 eV (75% of those barriers' mean). Of 11 with no barrier, it gave a saddle in one. ", "Energies are electronic ones, extrapolated to no smearing, with no zero-point, thermal or entropy terms and no spin–orbit coupling. They hold for this slab and coverage, and the slab's size wasn't varied for this case."], "reacting_bonds": {"mechanism_searched": "The reacting Si atom gains Cl, and the H atom from which it parts gains H.", "site_and_mechanism": "directly", "bonds_to_form": ["Si85–Cl121", "H109–H122"], "bonds_to_break": ["Cl121–H122", "Si85–H109"]}, "outcome": "One saddle was found on the path.", "values": [{"quantity": "barrier", "definition": "The energy of the saddle less that of the path's start.", "eV": {"r²SCAN+rVV10": 1.7, "CCSD(T) on a cluster": 1.97, "HSE06-D3(BJ)": 1.73, "rev-vdW-DF2": 1.61, "RPBE": 1.96, "ωB97M-V on a cluster": 1.86}, "agreement": "The slab's 3 methods with dispersion span 0.12 eV, or 7% of r²SCAN+rVV10's value.", "zero_point_term_to_add_eV": {"r²SCAN+rVV10": -0.02}}, {"quantity": "saddle's energy from the gas", "definition": "The energy of the saddle less that of the reactants apart. It's negative where the saddle lies below the gas's level.", "eV": {"r²SCAN+rVV10": 1.58, "CCSD(T) on a cluster": 1.84, "HSE06-D3(BJ)": 1.56, "rev-vdW-DF2": 1.49, "RPBE": 1.99, "ωB97M-V on a cluster": 1.72}, "agreement": "The slab's 3 methods with dispersion agree on the sign, and span 0.09 eV, or 6% of r²SCAN+rVV10's value. RPBE, without dispersion, has the same sign as r²SCAN+rVV10.", "zero_point_term_to_add_eV": {"r²SCAN+rVV10": -0.01}}, {"quantity": "reverse barrier", "definition": "The energy of the saddle less that of the path's end.", "eV": {"r²SCAN+rVV10": 2.59, "CCSD(T) on a cluster": 2.84, "HSE06-D3(BJ)": 2.57, "rev-vdW-DF2": 2.49, "RPBE": 2.6, "ωB97M-V on a cluster": 2.75}, "agreement": "The slab's 3 methods with dispersion span 0.10 eV, or 4% of r²SCAN+rVV10's value.", "zero_point_term_to_add_eV": {"r²SCAN+rVV10": 0.09}}, {"quantity": "largest rise", "definition": "Each method's own largest rise from one state to a later one, between the reactants and the products, among the states that it calculated. In r²SCAN+rVV10 it's from the path's start to the saddle.", "eV": {"r²SCAN+rVV10": 1.7, "CCSD(T) on a cluster": 1.97, "HSE06-D3(BJ)": 1.73, "rev-vdW-DF2": 1.61, "RPBE": 1.99, "ωB97M-V on a cluster": 1.86}, "agreement": "The slab's 3 methods with dispersion span 0.12 eV, or 7% of r²SCAN+rVV10's value.", "zero_point_term_to_add_eV": {"r²SCAN+rVV10": -0.02}}, {"quantity": "adsorption energy", "definition": "The energy of the path's start less that of the reactants apart. It's negative where the gas binds, before it reacts. Only places near the reacting sites were searched.", "eV": {"r²SCAN+rVV10": -0.12, "CCSD(T) on a cluster": -0.12, "HSE06-D3(BJ)": -0.17, "rev-vdW-DF2": -0.12, "RPBE": 0.03, "ωB97M-V on a cluster": -0.13}, "agreement": "The slab's 3 methods with dispersion agree on the sign, and span 0.05 eV, or 42% of r²SCAN+rVV10's value.", "zero_point_term_to_add_eV": {"r²SCAN+rVV10": 0.01}}, {"quantity": "reaction energy", "definition": "The energy of the products apart less that of the reactants apart. It's negative where the step releases energy. The surface after was relaxed from this path's end, and may not be in its lowest form.", "eV": {"r²SCAN+rVV10": -0.98, "CCSD(T) on a cluster": -0.96, "HSE06-D3(BJ)": -0.96, "rev-vdW-DF2": -0.96, "RPBE": -0.61, "ωB97M-V on a cluster": -0.98}, "agreement": "The slab's 3 methods with dispersion agree on the sign, and span 0.02 eV, or 2% of r²SCAN+rVV10's value. RPBE, without dispersion, has the same sign as r²SCAN+rVV10.", "zero_point_term_to_add_eV": {"r²SCAN+rVV10": -0.1}}, {"quantity": "reaction energy before anything leaves", "definition": "The energy of the path's end less that of the reactants apart.", "eV": {"r²SCAN+rVV10": -1.01, "CCSD(T) on a cluster": -1.0, "HSE06-D3(BJ)": -1.01, "rev-vdW-DF2": -1.0, "RPBE": -0.61, "ωB97M-V on a cluster": -1.03}, "agreement": "The slab's 3 methods with dispersion agree on the sign, and span 0.01 eV, or 1% of r²SCAN+rVV10's value. RPBE, without dispersion, has the same sign as r²SCAN+rVV10.", "zero_point_term_to_add_eV": {"r²SCAN+rVV10": -0.09}}, {"quantity": "desorption energy of what leaves", "definition": "The energy of the products apart less that of the path's end. It includes the surface's relaxation afterwards, and no barrier to it was searched for.", "eV": {"r²SCAN+rVV10": 0.03, "CCSD(T) on a cluster": 0.04, "HSE06-D3(BJ)": 0.05, "rev-vdW-DF2": 0.04, "RPBE": 0.0, "ωB97M-V on a cluster": 0.05}, "agreement": "The slab's 3 methods with dispersion agree on the sign, and span 0.02 eV.", "zero_point_term_to_add_eV": {"r²SCAN+rVV10": -0.01}}], "rate_constants": {"about": "log₁₀ of rates in s⁻¹ over one saddle at one site, by harmonic transition-state theory. Each takes its method's energies, and r²SCAN+rVV10's quantum vibrations of the atoms that the zero-point terms cover, with those under 50 cm⁻¹ raised to that. The spread is that of the methods with dispersion. It isn't the whole error, since tunnelling, other paths, anharmonic motion and the other atoms' entropy are left out. None is given where a barrier is too low for the theory, or from a molecule that the method binds by under 3kT. They haven't been checked against measurements, and aren't rates of growth or etching.", "tables": [{"of": "From the gas over the saddle. It's for a free site and an ideal gas at 1 Torr, and holds while adsorbed molecules mostly desorb again. None is given where they would mostly fill the site.", "rates": [{"celsius": 25, "log10_per_second": {"r²SCAN+rVV10": -23.8, "CCSD(T) on a cluster": -28.2, "HSE06-D3(BJ)": -23.5, "rev-vdW-DF2": -22.2, "RPBE": -30.8, "ωB97M-V on a cluster": -26.2}, "spread_in_decades": 6.0}, {"celsius": 250, "log10_per_second": {"r²SCAN+rVV10": -12.3, "CCSD(T) on a cluster": -14.8, "HSE06-D3(BJ)": -12.2, "rev-vdW-DF2": -11.4, "RPBE": -16.3, "ωB97M-V on a cluster": -13.7}, "spread_in_decades": 3.4}, {"celsius": 600, "log10_per_second": {"r²SCAN+rVV10": -6.1, "CCSD(T) on a cluster": -7.6, "HSE06-D3(BJ)": -6.0, "rev-vdW-DF2": -5.6, "RPBE": -8.5, "ωB97M-V on a cluster": -7.0}, "spread_in_decades": 2.0}]}, {"of": "From the path's start over the saddle. The molecule can desorb instead, so this doesn't rank gases by how readily they react.", "rates": [{"celsius": 25, "log10_per_second": {"r²SCAN+rVV10": -16.9, "CCSD(T) on a cluster": -21.4, "HSE06-D3(BJ)": -17.4, "rev-vdW-DF2": -15.4, "RPBE": null, "ωB97M-V on a cluster": -19.5}, "spread_in_decades": 6.0}, {"celsius": 250, "log10_per_second": {"r²SCAN+rVV10": null, "CCSD(T) on a cluster": null, "HSE06-D3(BJ)": -5.2, "rev-vdW-DF2": null, "RPBE": null, "ωB97M-V on a cluster": null}}]}]}, "notes": ["A separate search over sites and conformers found no product of this equation alone that lies more than 0.05 eV below this path's."], "states": {"about": "All of these are r²SCAN+rVV10's, unless a key names another method. An atom's number is its place in the cell, and a bonded neighbour is any atom within about 1.3 times the sum of the covalent radii, which at a saddle can be a mere contact. Energies count from the surface before the step, with any arriving gas far away. An imaginary wavenumber is from DFT's curvature along a direction that the optimiser's model gave, so its size is roughly a lower limit. Stiff vibrations are the harmonic ones above 1300 cm⁻¹, of the atoms around the reacting bonds alone. A slab's gap and edges are those of the whole thin slab at its k-points, surface states and underside included, so they aren't the material's own. Where a molecule has no bound empty level, its LUMO is a state of its box. The dipole is the whole cell's, and is positive where its positive end is on top. Bader's charges are from VASP's smooth valence density, in basins that critic2 found, and in tests lay up to 0.23 e from those of our DFT code (about 6% of Si's, and 10% of H's). ", "in_order": [{"state": "the surface before the step", "is": "a minimum", "lengths_Å": {"Si85–H109": 1.49}, "stiff_vibrations_per_cm": [2177], "bonded_neighbours_Å": {"Si85": "H109 1.49, C82 1.88, C83 1.88, C73 1.88", "H109": "Si85 1.49"}, "bader_charges_e": {"Si85": 2.73, "H109": -0.65}, "gap_eV": {"r²SCAN+rVV10": 2.84, "HSE06-D3(BJ)": 3.44}, "band_edges_from_the_vacuum_eV": {"r²SCAN+rVV10": {"highest_filled": -6.13, "lowest_empty": -3.29}, "HSE06-D3(BJ)": {"highest_filled": -6.51, "lowest_empty": -3.07}}, "dipole_e_Å": -1.04}, {"state": "the arriving gas", "is": "a molecule of HCl", "lengths_Å": {"Cl121–H122": 1.28}, "stiff_vibrations_per_cm": [2979], "bonded_neighbours_Å": {"Cl121": "H122 1.28", "H122": "Cl121 1.28"}, "bader_charges_e": {"Cl121": -0.3, "H122": 0.3}, "homo_lumo_gap_eV": {"r²SCAN+rVV10": 7.79, "HSE06-D3(BJ)": 8.3}}, {"state": "the path's start", "is": "a minimum", "energy_eV": -0.12, "lengths_Å": {"Si85–Cl121": 4.51, "H109–H122": 1.86, "Cl121–H122": 1.28, "Si85–H109": 1.5}, "stiff_vibrations_per_cm": [2137, 2870], "bonded_neighbours_Å": {"Si85": "H109 1.50, C73 1.87, C82 1.87, C83 1.87", "H109": "Si85 1.50", "Cl121": "H122 1.28", "H122": "Cl121 1.28"}, "bader_charges_e": {"Si85": 2.73, "H109": -0.66, "Cl121": -0.33, "H122": 0.3, "sum over the atoms from the gas": -0.02}, "gap_eV": {"r²SCAN+rVV10": 2.84, "HSE06-D3(BJ)": 3.44}, "dipole_e_Å": -1.27}, {"state": "the saddle", "is": "a saddle", "energy_eV": 1.58, "lengths_Å": {"Si85–Cl121": 2.74, "H109–H122": 0.9, "Cl121–H122": 1.63, "Si85–H109": 1.75}, "angles_deg": {"H122–Cl121–Si85": 45, "H109–Si85–Cl121": 63, "Cl121–H122–H109": 163, "Si85–H109–H122": 89}, "imaginary_wavenumber_per_cm": 625, "stiff_vibrations_per_cm": [1338, 2395], "bonded_neighbours_Å": {"Si85": "H109 1.75, C82 1.86, C73 1.86, C83 1.89", "H109": "H122 0.90, Si85 1.75", "Cl121": "H122 1.63", "H122": "H109 0.90, Cl121 1.63"}, "bader_charges_e": {"Si85": 2.68, "H109": -0.43, "Cl121": -0.58, "H122": 0.27}, "gap_eV": {"r²SCAN+rVV10": 2.76, "HSE06-D3(BJ)": 3.36}, "dipole_e_Å": -1.3}, {"state": "the path's end", "is": "a minimum", "energy_eV": -1.01, "lengths_Å": {"Si85–Cl121": 2.07, "H109–H122": 0.74, "Cl121–H122": 3.49, "Si85–H109": 5.16}, "stiff_vibrations_per_cm": [4361], "bonded_neighbours_Å": {"Si85": "C73 1.87, C82 1.87, C83 1.87, Cl121 2.07", "H109": "H122 0.74", "Cl121": "Si85 2.07", "H122": "H109 0.74"}, "bader_charges_e": {"Si85": 2.79, "H109": 0.0, "Cl121": -0.76, "H122": 0.0}, "gap_eV": {"r²SCAN+rVV10": 2.82, "HSE06-D3(BJ)": 3.42}, "dipole_e_Å": -1.12}, {"state": "the surface after the step", "is": "a minimum", "lengths_Å": {"Si85–Cl121": 2.07}, "bonded_neighbours_Å": {"Si85": "C83 1.87, C82 1.87, C73 1.87, Cl121 2.07", "Cl121": "Si85 2.07"}, "bader_charges_e": {"Si85": 2.79, "Cl121": -0.76}, "gap_eV": {"r²SCAN+rVV10": 2.82, "HSE06-D3(BJ)": 3.42}, "band_edges_from_the_vacuum_eV": {"r²SCAN+rVV10": {"highest_filled": -6.28, "lowest_empty": -3.45}, "HSE06-D3(BJ)": {"highest_filled": -6.67, "lowest_empty": -3.25}}, "dipole_e_Å": -1.12}, {"state": "the leaving gas", "is": "a molecule of H₂", "lengths_Å": {"H109–H122": 0.74}, "stiff_vibrations_per_cm": [4380], "bonded_neighbours_Å": {"H109": "H122 0.74", "H122": "H109 0.74"}, "bader_charges_e": {"H109": 0.03, "H122": -0.03}, "homo_lumo_gap_eV": {"r²SCAN+rVV10": 10.86, "HSE06-D3(BJ)": 11.46}}]}, "structures": {"about": "Positions in Å of the reacting groups and the atoms that hold them, with the vacuum along +z. The minima and saddles are r²SCAN+rVV10's. The slab is periodic in its plane, so two bonded atoms may be printed a cell apart.", "the path's start": "C73 -0.89 4.61 14.65; C82 -3.55 3.07 14.65; C83 -3.55 6.15 14.65; Si85 -2.66 4.61 15.25; H109 -2.66 4.60 16.74; Cl121 -2.96 5.99 19.54; H122 -2.85 5.50 18.35", "the saddle": "C73 -0.87 4.62 14.66; C82 -3.57 3.06 14.66; C83 -3.54 6.13 14.72; Si85 -2.63 4.56 15.26; H109 -2.03 3.52 16.53; Cl121 -3.10 5.36 17.84; H122 -2.36 4.09 17.13", "the path's end": "C73 -0.89 4.61 14.66; C82 -3.55 3.08 14.66; C83 -3.55 6.15 14.66; Si85 -2.66 4.61 15.24; H109 -1.02 1.74 19.21; Cl121 -2.66 4.61 17.32; H122 -1.37 2.29 19.57"}, "notes_on_the_results": {"doubts": ["It ends on a hexagonally stacked bilayer, which is one of this polytype's two sorts of terrace."]}, "run_times": ["search for the step's paths with the learned potential PET-MAD and D3(BJ) (122 atoms): 913 s on 16 vCPUs (AMD EPYC).", "starts for a second search with the learned potential PET-MAD and D3(BJ) (122 atoms): 390 s on 8 vCPUs (AMD EPYC).", "searches for saddles and their ends with a learned potential, and not DFT (122 atoms): 27 s on one shared H100.", "single points on a second search's paths with the learned potential PET-MAD and D3(BJ) (122 atoms): 58 s on 4 vCPUs (AMD EPYC).", "search for the lowest product with the learned potential PET-MAD and D3(BJ) (122 atoms): 127 s on 16 vCPUs (AMD EPYC).", "first guesses at the step's saddles with the learned potential PET-MAD and D3(BJ) (122 atoms): 247 s on 16 vCPUs (Intel Xeon).", "relaxations with a learned potential, and not DFT (120 atoms): 19 s on one shared H100.", "checks of the proposed structures with the learned potential PET-MAD and D3(BJ) (122 atoms): 39 s on 8 vCPUs (AMD EPYC).", "single points of a molecule or a capped cluster in HSE06-D3(BJ), ωB97M-V, r²SCAN+rVV10, in a triple-zeta basis, in PySCF, 7 runs (2 to 16 atoms): 4 to 92 s each on 8 vCPUs (AMD EPYC).", "CCSD(T) of a molecule or a capped cluster in a triple-zeta basis, with MP2 in a quadruple-zeta one, in PySCF, 7 runs (2 to 16 atoms): 4 to 115 s each on 8 vCPUs (AMD EPYC)."]}